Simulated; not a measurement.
{"formula": "TiV2Ru3", "space_group": "P4/mmm", "property": "Mössbauer parameters", "of": {"nucleus": "99Ru"}, "method": {"name": "r²SCAN", "program": "dft", "known_error": "In our tests its isomer shifts missed 11 measured ones by 0.06 mm/s on average, of a range of 1.9."}, "notes": ["The parameters are for atoms at rest. Velocities are for the γ ray of 89.4 keV. The coupling is eQVzz, for the excited level's tabulated quadrupole moment Q of +231 mb (Stone, IAEA, INDC(NDS)-0833, 2021). A site's number counts its element's sites in the structure's order.", "The hyperfine field rests on the calculated magnetic order, leaves out its orbital and dipolar parts, which can be as large, and isn't given as a value. In our tests on two oxides, with parallel spins, it was 0.9 and 2.9 times the measured one.", "The isomer shift is against Ru metal, from the density at the nucleus by a straight line that is fitted to the measured shifts of 11 sites. Four of those are complex ions, which we calculated in salts of our own choice. We haven't compared this nucleus's calculated couplings with measured ones.", "The gradients are those of the magnetic state, whose order, uneven filling of the orbitals or slight distortion can give a site a gradient or an asymmetry that the structure's symmetry forbids.", "The remaining notes are on the crystal's structure and ground state.", "r²SCAN can give a metal moments that are too large, or that the real one lacks, and can choose the wrong order."], "caution": "The crystal's structure or ground state is in some doubt; see the notes after the results.", "structure": {"cell": {"a": 3.027, "c": 9.011}, "sites": [["Ti", "1a", 0, 0, 0], ["V", "2g", 0, 0, 0.3371], ["Ru", "1d", 0.5, 0.5, 0.5], ["Ru", "2h", 0.5, 0.5, 0.1708]], "relaxed_in": "r²SCAN", "starting_structure": "a calculated one from the Alexandria database"}, "values": {"sites": {"Ru1": {"isomer_shift_mm_per_s": 0.07, "quadrupole_coupling_mm_per_s": 0.19, "Vzz_1e21_V_per_m2": 2.51, "asymmetry": 0.51, "Vzz_axis": "at right angles to c", "contact_hyperfine_field_T": null}, "Ru2": {"isomer_shift_mm_per_s": 0.05, "quadrupole_coupling_mm_per_s": 0.12, "Vzz_1e21_V_per_m2": 1.58, "asymmetry": 0.46, "Vzz_axis": "at 36° to its shortest bond (to V)", "contact_hyperfine_field_T": null}}, "mean_isomer_shift_mm_per_s": 0.06}, "ground_state": {"method": "r²SCAN", "program": "dft", "energy_above_hull_meV_per_atom": 30, "magnetic_order": "ferromagnetic"}, "notes_on_the_results": {"notes": ["At Ru1 the calculation gives a contact hyperfine field of −4.4 T, counted as positive along the crystal's net spin moment.", "At Ru2 the calculation gives a contact hyperfine field of −3.5 T, counted as positive along the crystal's net spin moment.", "By Löwdin's projections, Ru1's d orbitals hold 7.36 electrons, and dxy + dx²−y² − (dxz + dyz)/2 − dz² is +0.05, with z along the axis of Vzz; Ru2's d orbitals hold 7.39 electrons, and dxy + dx²−y² − (dxz + dyz)/2 − dz² is +0.02, with z along the axis of Vzz. These counts move charge from anions to cations, so they compare only between sites with like neighbours, and to about 0.03 electron. A positive imbalance makes Vzz more positive, but uneven p orbitals, which aren't counted, often outweigh it.", "The remaining notes are on the crystal's structure and ground state.", "A distortion to a lower symmetry strains the crystal by up to 0.5% and shifts atoms by up to 0.09 Å, which is averaged out in the structure that is given."]}, "run_times": {"this_property": ["r²SCAN single point with electric field gradients, 2 runs (12 atoms, spin-polarised): 4.7 min (528 k-points) and 8.1 min (1,188 k-points) on 4 vCPUs (Intel Xeon).", "r²SCAN single point (12 atoms, 528 k-points, spin-polarised): 4.5 min on 4 vCPUs (Intel Xeon).", "Together these used 69 vCPU-minutes."]}}